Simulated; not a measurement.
{"step": "Al(N(CH3)2)(acac)* → Al(acac)* + N(CH3)2*", "abbreviations": {"acac": "acetylacetonate, C5H7O2"}, "face": "θ-CuAl₂(101)", "about": "Part of a network of reactions for the thermal atomic layer deposition of CuAl2 on itself. The slab was cut from the crystal at rev-vdW-DF2's lattice (a = 6.044, c = 4.870 Å), and is 6.3 Å thick, with its lowest 42% of atoms held and Al and Cu outermost. In rev-vdW-DF2 its surface energy is 20% above that of the lowest face that was tried, (001), at chemical potentials midway between those of the film's equilibria with its two neighbouring solids. In rev-vdW-DF2's tests of this slab with Cl, CO and an adatom, a finer k-mesh than the energies' moved an energy of adsorption by up to 0.03 eV (2.5%), a wider cell (where the site was the same) by 0.01 eV (1.1%), and more held layers by 0.11 eV (10.4%), where the percentages are of those energies' mean size. By rev-vdW-DF2's static energies this ending would take up more Al even at the film's Al-poor limit, so a lone fragment here binds to a face that would probably be partly covered. The film is taken to be this form of the crystal, though it may grow in another, or be amorphous.", "method": "Plane-wave PAW DFT in our DFT code. rev-vdW-DF2 made the structures and vibrations, from starts that learned potentials proposed, and r²SCAN+rVV10, optB88-vdW and RPBE are single points on those structures. optB88-vdW is close kin to rev-vdW-DF2, so their agreement shows little, and RPBE has no dispersion, so it binds large fragments too weakly. A star marks what is adsorbed. Each fragment is alone in its cell on a clean face, where a film that grows is crowded and rough. Energies are electronic, with no zero-point energy unless they say so. The slab is Al64Cu32, with its lowest 40 atoms held, in a cell of 1.88 nm² by 25 Å, with a dipole correction. Its k-mesh is 2×2 shifted for structures and 2×2 shifted for energies, which are extrapolated from a Gaussian smearing of 0.2 eV. Each energy had a search for lower electronic states. rev-vdW-DF2's also tested for a magnet, and the other methods have spin only where it found one. Wavenumbers are with the slab held still, so by the reduced mass the stretch of a bond to one of its atoms is too low, by up to about half where that atom is much the lighter. Reactants and products are each at their lowest found, and apart, from runs that aren't among those timed here. Atoms count as bonded within 1.22 times the sum of their covalent radii plus 0.1 Å, and hollows of different stacking aren't told apart.", "search": "The learned potential PET-MAD began 18 scans and 40 guesses with the bonds half made, and refined the lowest, which it also tried at 24 other places. Another learned potential climbed from 32 copies of the lowest tops. DFT tried 3 of the lowest paths, and a lower one may exist. Moves between sites and conformers are taken to be faster than the step. One calculator jumped between all these structures, which is the likely cause of any warning on its trajectory's energy.", "known_errors": ["Against 15 barriers of small molecules on Ru, Rh, Ir and NiAl, derived from measurements (three are those of functionals that match molecular beams, one of them RPBE), the mean absolute error was 0.41 eV (46% of the mean size) in rev-vdW-DF2, 0.50 (55%) in r²SCAN+rVV10, 0.35 (39%) in optB88-vdW and 0.16 (18%) in RPBE. On average rev-vdW-DF2 put the 7 from the gas 0.56 eV (77%) too low, the 5 splittings on the surface 0.29 eV (31%) too low and the 3 recombinations 0.28 eV (22%) too high. In rev-vdW-DF2, 29 differences between them of over 0.2 eV (0.87 on average) were 58% off, and 86% had the right sign. So rev-vdW-DF2 missed our pass mark (0.2 eV and 25%, with differences under 50% off and 85% right in sign). RPBE met it. Trends between faces are barely tested. No measured case had a halogen, a precursor or a large ligand, or was on Mo or a silicide.", "In all 26 whole reactions that were checked against tabulated enthalpies (of metal halides, carbonyls and RuO₄), all four methods put the way from the gaseous precursor to the film too far uphill, by a mean 1.6 to 1.9 eV a molecule (47% to 57% of the mean size). Their spread doesn't show this error, and how it's shared among the steps is unknown.", "A random 162 steps were searched again on PET-MAD alone, about three times as hard and from another seed. In rev-vdW-DF2 its top was over 0.1 eV lower (about 14% of a typical barrier) in 24, and that much higher in 11. Only 10 of the lower ones were converged saddles that lead to the products, and those were at most 0.5 eV lower.", "As a test of the program alone, VASP made r²SCAN+rVV10 single points on the same structures for 1099 steps of smaller fragments without spin. Its barriers differed from our DFT code's by a mean 0.004 eV (0.6% of their mean size), and by at most 0.03."], "outcome": "The top is a saddle that was converged on DFT's forces, with a negative curvature along its mode. DFT relaxations from its two sides gave the structures before and after it. Those could stop at 0.05 eV/Å, so either may be a shelf and no true minimum.", "top_above_the_reactants_eV": {"rev-vdW-DF2": 0.95, "r²SCAN+rVV10": 0.88, "optB88-vdW": 1.01, "RPBE": 0.28, "range": "0.73 eV, 94% of their mean size (0.13 eV without RPBE)"}, "reaction_energy_eV": {"rev-vdW-DF2": 0.56, "r²SCAN+rVV10": 0.45, "optB88-vdW": 0.68, "RPBE": 0.5, "range": "0.23 eV, 42% of their mean size (0.23 eV without RPBE)", "signs": "agree"}, "rates": {"about": "By transition-state theory, at kT/h over the highest in free energy of the top and the two sides, with no tunnelling, diffusion or count of equivalent paths. Where two fragments meet, a constant is per site, and is to be multiplied by both coverages. The adsorbate's atoms vibrate harmonically on a rigid slab, with imaginary modes and those under 50 cm⁻¹ raised to that, which understates the entropy of what is loosely bound.", "°C": [200, 300, 400], "forward": {"rev-vdW-DF2_zero_point_change_to_the_top_eV": -0.02, "rev-vdW-DF2_prefactor_over_the_top_at_300_°C_per_s": "5.9e+14", "log10_rate_constant_per_s": {"rev-vdW-DF2": [4.8, 6.6, 7.9], "r²SCAN+rVV10": [5.5, 7.2, 8.4], "optB88-vdW": [4.2, 6.1, 7.4], "RPBE": [8.2, 9.2, 9.9], "range": [4.0, 3.1, 2.5], "range_without_RPBE": [1.3, 1.1, 1.0]}}, "backward": {"rev-vdW-DF2_zero_point_change_to_the_top_eV": 0.0, "rev-vdW-DF2_prefactor_over_the_top_at_300_°C_per_s": "2.8e+14", "log10_rate_constant_per_s": {"rev-vdW-DF2": [10.2, 11.0, 11.5], "r²SCAN+rVV10": [9.8, 10.6, 11.2], "optB88-vdW": [10.9, 11.5, 12.0], "RPBE": [13.0, 13.1, 13.1], "range": [3.2, 2.5, 1.9], "range_without_RPBE": [1.1, 0.9, 0.8]}}}, "in_rev-vdW-DF2": {"apart": {"Al(N(CH3)2)(acac)*": "Al to 2 Al and 1 Cu; C to 1 Al; O to 1 Al; N to 1 Al", "Al(acac)*": "Al to 2 Al and 1 Cu; C to 1 Al and 1 Cu; O to 1 Al", "N(CH3)2*": "N to 1 Al and 1 Cu"}, "along_the_path": {"before": {"eV_against_the_top_on_the_structures_mesh": -0.9, "parting_Al1–N20_Å": 1.95, "bonded": "Al to 1 Al and 1 Cu; N to 1 Al"}, "top": {"eV_against_the_top_on_the_structures_mesh": 0.0, "parting_Al1–N20_Å": 3.2, "bonded": "Al to 2 Al and 1 Cu; N to 1 Al"}, "after": {"eV_against_the_top_on_the_structures_mesh": -0.28, "parting_Al1–N20_Å": 4.18, "bonded": "Al to 1 Al and 1 Cu; N to 1 Al and 1 Cu"}}, "at_the_top": {"bonds_to_the_slab_Å": {"Al1–Cu(s)": [2.26], "Al1–Al(s)": [2.9, 3.15], "N20–Al(s)": [1.85]}, "own_bonds_Å": {"C2–C6": 1.49, "Al1–O7": 1.8, "C6–O7": 1.31, "C6–C8": 1.4, "C8–C10": 1.4, "C10–C11": 1.49, "Al1–O15": 1.8, "C10–O15": 1.3, "C16–N20": 1.46, "N20–C21": 1.46}, "bader_charge_e": 0.07, "bader_charges_e": {"Al1": 1.84, "C2": 0.02, "C6": 0.7, "O7": -1.32, "C8": -0.04, "C10": 0.7, "C11": 0.02, "O15": -1.32, "C16": 0.34, "N20": -1.38, "C21": 0.33}, "work_function_eV": {"clean": 4.58, "with_it": 3.4}, "d_band_centre_of_the_bonded_atoms_when_clean_eV": -3.3, "largest_move_of_a_slab_atom_Å": 0.14, "wavenumbers_cm-1": "139i 26 33 42 63 67 72 106 115 122 127 137 158 176 197 202 242 252 260 265 363 379 411 490 523 538 624 635 687 794 924 933 938 1000 1007 1008 1013 1045 1069 1113 1138 1168 1230 1283 1335 1350 1356 1389 1392 1410 1411 1414 1415 1421 1429 1442 1458 1466 1518 2857 2861 2889 2898 2942 2945 2961 2970 2992 2995 3055 3056 3118", "structure_Å": "Al1 0.00 0.00 1.78; C2 -2.18 -0.70 5.20; H3 -1.92 -0.83 6.26; H4 -2.69 -1.60 4.83; H5 -2.88 0.13 5.08; C6 -0.97 -0.45 4.35; O7 -1.22 -0.26 3.08; C8 0.32 -0.43 4.89; H9 0.43 -0.60 5.96; C10 1.48 -0.19 4.13; C11 2.84 -0.17 4.75; H12 3.46 -0.93 4.26; H13 3.32 0.80 4.54; H14 2.81 -0.35 5.83; O15 1.45 0.04 2.85; C16 -0.85 -3.63 2.50; H17 -1.79 -3.37 1.99; H18 -0.85 -3.16 3.50; H19 -0.84 -4.73 2.65; N20 0.29 -3.18 1.71; C21 1.56 -3.45 2.38; H22 2.41 -3.06 1.78; H23 1.59 -2.95 3.37; H24 1.73 -4.53 2.55; Cu(s) -0.23 -0.23 -0.46; Al(s) -0.27 2.27 -0.01; Al(s) 0.18 -2.57 -0.03"}}, "notes": ["Whatever has over nine atoms other than H is in a wider cell than the rest. Each energy is taken against its own cell's clean slab.", "In RPBE the top lies below the reactants or the products, so the barrier is only the rise to the higher of those."], "run_times": ["a search for a fragment's poses with the learned potential PET-MAD (120 atoms): 1,390 s on 16 vCPUs (AMD EPYC).", "a search for a step's saddles with the learned potential PET-MAD (120 atoms): 947 s on 16 vCPUs (Intel Xeon).", "rev-vdW-DF2 search for a saddle and its ends in our DFT code, with the learned potential PET-MAD choosing the steps, 2 runs (120 atoms): 2,266 to 2,561 s each on 16 vCPUs (Intel Xeon).", "rev-vdW-DF2 relaxation of a slab in our DFT code (96 atoms): 142 s on 16 vCPUs (Intel Xeon).", "rev-vdW-DF2 single point on a slab in our DFT code, with a search for lower electronic states, 3 runs (96 to 120 atoms): 40 to 293 s each on 16 vCPUs (Intel Xeon).", "r²SCAN+rVV10 single point on a slab in our DFT code, with a search for lower electronic states, 2 runs (96 to 120 atoms): 136 to 306 s each on 16 vCPUs (Intel Xeon).", "optB88-vdW single point on a slab in our DFT code, with a search for lower electronic states, 2 runs (96 to 120 atoms): 31 to 115 s each on 16 vCPUs (AMD EPYC, Intel Xeon).", "RPBE single point on a slab in our DFT code, with a search for lower electronic states, 2 runs (96 to 120 atoms): 27 to 118 s each on 16 vCPUs (AMD EPYC, Intel Xeon).", "searches for saddles and their ends with a learned potential, and not DFT (120 atoms): 31 s on one shared H100.", "rev-vdW-DF2 force constants of an adsorbate by finite differences in our DFT code, 4 runs (120 atoms): 912 to 3,527 s each on 16 vCPUs (AMD EPYC, Intel Xeon)."]}